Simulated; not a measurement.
{"formula": "Pd3Pt4Cu", "space_group": "C2/m", "property": "electric field gradients and quadrupole couplings", "method": {"name": "r²SCAN", "program": "our DFT code", "known_error": "These runs use's own PAW data, which differ from the ground state's."}, "notes": ["The gradients are for atoms at rest. Vzz is the tensor's principal value of largest size. A coupling is the size of eQVzz/h, for the isotope's tabulated quadrupole moment Q (Stone, IAEA, INDC(NDS)-0833, 2021). A site's number counts its element's sites in the structure's order.", "Spin–orbit coupling is left out, which can move the gradients at and beside Pt. In our tests it moved some heavy elements' by next to nothing, and Bi's in Bi₂Se₃ by over half."], "caution": "Some of these results are doubtful; see the notes after them.", "values": {"sites": {"Pd1": {"Vzz_1e21_V_per_m2": -2.78, "asymmetry": 0.88, "isotope": "105Pd", "quadrupole_coupling_size_MHz": 44.4, "highest_NQR_line_MHz": 12.0}, "Pd2": {"Vzz_1e21_V_per_m2": 1.54, "asymmetry": 0.17, "isotope": "105Pd", "quadrupole_coupling_size_MHz": 24.6, "highest_NQR_line_MHz": 7.33}, "Pt1": {"Vzz_1e21_V_per_m2": -2.16, "asymmetry": 0.11, "Vzz_axis": "along a"}, "Pt2": {"Vzz_1e21_V_per_m2": -1.13, "asymmetry": 0.51, "Vzz_axis": "along its bonds to Cu and Pd"}, "Cu": {"Vzz_1e21_V_per_m2": -0.7, "asymmetry": 0.88, "isotope": "63Cu", "quadrupole_coupling_size_MHz": 3.73, "highest_NQR_line_MHz": 2.09}}}, "structure": {"cell": {"a": 8.765, "b": 3.862, "c": 7.769, "beta": 116.55}, "sites": [["Pd", "2a", 0, 0, 0], ["Pd", "4i", 0.4969, 0, 0.2569], ["Pt", "4i", 0.2495, 0, 0.3788], ["Pt", "4i", 0.2506, 0, 0.8708], ["Cu", "2c", 0, 0, 0.5]], "relaxed_in": "r²SCAN", "starting_structure": "a calculated one from the Alexandria database"}, "ground_state": {"method": "r²SCAN", "program": "our DFT code", "energy_above_hull_meV_per_atom": 15, "magnetic_order": "none"}, "notes_on_the_results": {"notes": ["By Löwdin's projections in our DFT code, Pt1's d orbitals hold 9.00 electrons, and dxy + dx²−y² − (dxz + dyz)/2 − dz² is −0.11, with z along the axis of Vzz; Pt2's d orbitals hold 8.99 electrons, and dxy + dx²−y² − (dxz + dyz)/2 − dz² is −0.05, with z along the axis of Vzz. These counts move charge from anions to cations, so they compare only between sites with like neighbours, and to about 0.03 electron. A positive imbalance makes Vzz more positive, but uneven p orbitals, which aren't counted, often outweigh it.", "The gradient at Pd1, Pd2, Pt1 and Pt2 is what is left of large parts that cancel. In our repeats of gradients over 0.3 × 10²¹ V/m² that passed our other checks, our DFT code's and VASP's sizes differed by over a quarter at 3 of 36 sites of Pd.", "At Pd1, Pd2 and Cu, a coarser mesh of k-points may change the gradient by up to a quarter, or by 0.04 × 10²¹ V/m² where it is small.", "We haven't compared a gradient at Pt1 and Pt2 with measurement, so the known error doesn't cover it.", "Where the asymmetry is near 1, Vzz's sign and axis say little."]}, "run_times": {"this_property": ["Our DFT code, r²SCAN single point with electric field gradients (8 atoms, 3,600 k-points): 84 s on 16 vCPUs (Intel Xeon).", "Our DFT code, r²SCAN single point with electric field gradients on a coarser k-mesh as a check (8 atoms, 1,728 k-points): 3.3 min on 4 vCPUs (Intel Xeon).", "Our DFT code, r²SCAN single point (8 atoms, 810 k-points): 21 s on 16 vCPUs (AMD EPYC).", "Together these used 41 vCPU-minutes."]}}